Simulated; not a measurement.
{"formula": "Bi10O12(SeO4)3", "space_group": "C2", "property": "Seebeck coefficient against doping and temperature", "of": {"carriers": "electrons"}, "method": {"name": "Boltzmann equation at a constant relaxation time, on HSE06's bands with spin–orbit coupling, as our own script fitted them to its levels and r²SCAN's", "program": "The DFT code and BoltzTraP2 26.3.1", "known_error": "In our only tests with gaps over 1 eV in r²SCAN, on three oxides and TiCoSb, whose gaps reach 2.2 eV, it fell short of all 14 measured coefficients, typically by a third. Our checks add no k-points between the lines that a note describes, so a value can occasionally be off by several times what they show, above all where many bands cross near an edge, as in a supercell."}, "notes": ["Each mass is that of one parabolic band with as many electrons and the same conductivity or Seebeck coefficient.", "The values without an axis are for grains of all orientations side by side. In so low a symmetry the axes are the conductivity's principal ones, which are found anew at each doping and temperature.", "While one sign of carrier conducts, the coefficient depends on how the relaxation time changes with energy, and not on its length. The second set of values has scattering in proportion to the density of states, which in doped crystals missed measurements by more, nearly always falling short, and sometimes had the wrong sign.", "The highest power factor is sought among the dopings of 10¹⁷ to 10²¹ per cm³ that give the coefficient the carriers' own sign, and leave the Fermi level within 0.5 eV of the gap.", "Doping only moves the Fermi level in the static crystal's bands, which is crude at 10²¹ per cm³. Phonon drag and polarons are left out, and whether the crystal can be so doped or so heated isn't calculated.", "The remaining notes are on the crystal's structure and ground state.", "With spin–orbit coupling a gap in r²SCAN is usually too narrow, so it needn't be nearer the real one than the gap without."], "caution": "The crystal's structure or ground state is in some doubt; see the notes after the results.", "structure": {"cell": {"a": 23.791, "b": 5.706, "c": 8.502, "beta": 97}, "sites": [["Bi", "4c", 0.0347, 0, 0.3156], ["Bi", "4c", 0.077, 0.4985, 0.5877], ["Bi", "4c", 0.1463, 0.4959, 0.2398], ["Bi", "4c", 0.1933, 0.9236, 0.5443], ["Bi", "4c", 0.2412, 0.4961, 0.8152], ["Se", "2a", 0, 0.4875, 0], ["Se", "4c", 0.1304, 0.9728, 0.9177], ["O", "2b", 0, 0.2064, 0.5], ["O", "2b", 0, 0.7231, 0.5], ["O", "4c", 0.0201, 0.3278, 0.8553], ["O", "4c", 0.0526, 0.6543, 0.079], ["O", "4c", 0.0798, 0.9031, 0.7759], ["O", "4c", 0.1007, 0.274, 0.3942], ["O", "4c", 0.1077, 0.7578, 0.4154], ["O", "4c", 0.1127, 0.0972, 0.0794], ["O", "4c", 0.1686, 0.7366, 0.9735], ["O", "4c", 0.1739, 0.1518, 0.8371], ["O", "4c", 0.1771, 0.5726, 0.6336], ["O", "4c", 0.2207, 0.7593, 0.3395], ["O", "4c", 0.2235, 0.2758, 0.3129]], "relaxed_in": "r²SCAN", "starting_structure": "a guess, made by putting other elements into another crystal's structure, and relaxing or resizing it with learned potentials"}, "values": {"net_doping_per_cm3": [1e+18, 1e+19, 1e+20, 1e+21], "seebeck_coefficient_microvolt_per_K": {"300 K": [-525, -328, -144, -16], "600 K": [-602, -404, -210, -46], "900 K": [-646, -448, -251, -77]}, "seebeck_coefficient_with_scattering_by_density_of_states_microvolt_per_K": {"300 K": [-475, -279, -103, 20], "600 K": [-556, -358, -166, 3], "900 K": [-600, -401, -205, -22]}, "seebeck_coefficient_by_axis_microvolt_per_K": {"best conducting": {"300 K": [-534, -338, -154, -26], "600 K": [-616, -418, -224, -57], "900 K": [-660, -462, -265, -87]}, "second": {"300 K": [-515, -318, -132, 15], "600 K": [-583, -385, -189, -7], "900 K": [-620, -421, -224, -36]}, "third": {"300 K": [-517, -322, -142, -32], "600 K": [-599, -401, -208, -72], "900 K": [-653, -455, -261, -107]}}, "conductivity_over_relaxation_time_1e18_per_ohm_m_s": {"300 K": [0.026, 0.26, 2.5, 14], "600 K": [0.022, 0.22, 2.1, 12], "900 K": [0.018, 0.18, 1.7, 11]}, "conductivity_over_relaxation_time_by_axis_1e18_per_ohm_m_s": {"best conducting": {"300 K": [0.037, 0.37, 3.8, 27], "600 K": [0.035, 0.35, 3.4, 24], "900 K": [0.03, 0.3, 2.9, 21]}, "second": {"300 K": [0.032, 0.32, 2.9, 10], "600 K": [0.024, 0.24, 2.2, 9.2], "900 K": [0.018, 0.18, 1.6, 7.8]}, "third": {"300 K": [0.0086, 0.085, 0.8, 3.9], "600 K": [0.007, 0.07, 0.66, 4.0], "900 K": [0.0057, 0.057, 0.54, 3.8]}}, "fermi_level_above_the_conduction_band_bottom_eV": {"300 K": [-0.09, -0.03, 0.05, 0.25], "600 K": [-0.24, -0.12, 0.01, 0.23], "900 K": [-0.42, -0.24, -0.05, 0.2]}, "conductivity_mass_in_electron_masses": {"300 K": [1.1, 1.1, 1.1, 2.1], "600 K": [1.3, 1.3, 1.3, 2.3], "900 K": [1.6, 1.6, 1.7, 2.6]}, "seebeck_mass_in_electron_masses": {"300 K": [1.3, 1.3, 1.2, 0.53], "600 K": [1.2, 1.2, 1.1, 0.78], "900 K": [1.1, 1.1, 1.1, 0.89]}, "highest_power_factor_over_relaxation_time_1e10_W_per_m_K2_s": {"300 K": 5.2, "600 K": 9.6, "900 K": 12}, "doping_at_that_power_factor_per_cm3": {"300 K": 9e+19, "600 K": 2e+20, "900 K": 2e+20}, "seebeck_coefficient_at_that_power_factor_microvolt_per_K": {"300 K": -153, "600 K": -176, "900 K": -182}, "gap_of_these_bands_eV": 3.59}, "ground_state": {"method": "r²SCAN", "program": "dft", "energy_above_hull_meV_per_atom": 0, "magnetic_order": "none"}, "notes_on_the_results": {"notes": ["The bands are r²SCAN's, corrected by a fit to HSE06's own levels at 34 k-points. Near the edges the fit misses a point that is left out of it by about 5 meV, on average.", "The bands have a gap of 3.59 eV, against a gap of 2.86 eV in r²SCAN with spin–orbit coupling.", "Within 0.3 eV of their bottom, the conduction bands have minima at a point near k = (0.53, 0, −0.35) (2 valleys, in one spin–orbit branch), at the zone-boundary point k = (1, 0, −0.5) (one valley, in one spin–orbit branch, 0.02 eV higher), at a point near k = (0.25, 0, −0.42) (2 valleys, in one spin–orbit branch, 0.24 eV higher) and at the zone-boundary point k = (0, 0, 0.5) (one valley, in one spin–orbit branch, 0.26 eV higher). Here k is in the reciprocal axes of the conventional cell. Valleys with a barrier of under 15 meV between them count as one. Where the coupling parts the spins, a valley that is named for a point may lie beside it. Where two bands cross, the interpolation can make the crossing look like a valley.", "The sums count the calculated bands' states within 1.2 eV of the band edges, with BoltzTraP2's limit on the Fermi function's argument (fd._FD_XMAX) set to 60. For the second set, our script finds the mean squared velocity at each energy in bins of 0.005 meV, on up to eight randomly shifted k-meshes.", "BoltzTraP2 interpolated the bands from 743 k-points that symmetry leaves distinct, and misses further points near the edges by about 1 meV. The crystal's lattice planes lie up to 11.8 Å apart, so each k-point near a band edge was put on a line of 16 across the zone, at right angles to those planes. As a check, the sums were repeated with lines of half as many, and with a Fourier series that is smoother from one line to the next, each time with other random shifts. That changes the given tables of Seebeck coefficients and conductivities by 4% or less, with a coefficient's size taken as at least 86 μV/K and at most 500.", "The remaining notes are on the crystal's structure and ground state.", "The ground state's band edges weren't searched for again with spin–orbit coupling, so its gap with that may be too wide.", "Without spin–orbit coupling, a wide gap in r²SCAN of an oxide of Bi is typically within about 10% of the measured edge of absorption."]}, "run_times": {"this_property": ["r²SCAN+SOC single point with band energies, 8 runs (37 atoms, 25 k-points): from 75 s (bands at 9 k-points) to 4.4 min (bands at 41 k-points) on 16 vCPUs (Intel Xeon), summing to 21 min.", "Gaussian-process model of a hybrid's correction to the bands, 3 runs: 1 to 2 s each on 4 vCPUs (Intel Xeon), summing to 4 s.", "HSE06+SOC single point with band energies, 5 runs (37 atoms, 6 k-points, bands at 6 k-points, light settings): 8.5 to 12 min each on 32 vCPUs (Intel Xeon), summing to 48 min.", "r²SCAN+SOC single point with band energies, 13 runs (37 atoms, 25 k-points): from 2.5 min to 10 min (both of those: bands at 46 k-points) on 16 vCPUs (Intel Xeon), summing to 82 min.", "BoltzTraP2, band interpolation and Boltzmann transport, 3 runs (37 atoms, 44 bands): from 35 s (377 irreducible k-points) to 42 s (743 irreducible k-points) on 4 vCPUs (AMD EPYC), summing to 1.9 min.", "BoltzTraP2, band interpolation and search for valleys (37 atoms, 44 bands, 148 irreducible k-points): 4 s on 4 vCPUs (AMD EPYC).", "Together these used 53 vCPU-hours."]}}